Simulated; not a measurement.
{"reaction": "[Cu(H₂O)₆]²⁺ + CN⁻ ⇌ [Cu(CN)(H₂O)₄]⁺ + 2 H₂O", "what": "Binding of CN⁻, to give Cu(II) with 1 × cyanide, at a net charge of +1", "ligand": {"name": "cyanide", "as_a_neutral_molecule": "HCN", "SMILES_without_its_movable_protons,_and_with_its_donors_numbered": "[C-:1]#[N:2]"}, "about": "An equilibrium in water at 25 °C and infinite dilution, of the sort that decides what wet etches, cleans and polishes dissolve and keep in solution. A complex here has one central atom, and is given in its lowest form found, with whatever number of bound waters that has. Ions and ligands are crossed to fill series, so many of these species would really precipitate, polymerise or react further, or form too slowly to be seen, and none of that is considered.", "series": ["Binding of CN⁻, to give M(II) with 1 × cyanide, at a net charge of +1", "Binding of L, with a charge of −1, to give Cu(II) with 1 × L, at a net charge of +1", "Binding of CN⁻, to give Cu(II) with n × cyanide, at a net charge of +2 − n"], "method": {"solvent": "There are two models of the water, both inside a continuum. The fuller one gives each solute 12 explicit outer waters, beyond any that are bound to its centre. The other has no outer waters. The continuum has no hydrogen bonds, and hydrates small or highly charged ions too weakly, so without outer waters a reaction that neutralises charge is often too favourable by many powers of ten.", "structures": "The learned potential OrbMol-v2, with a cheap continuum and corrections from DFT, searched the number of bound waters, the donors, the protons' places, the shape and the conformation. The lowest forms were then relaxed in B3LYP-D4 by PySCF, in C-PCM water with SMD's radii, with def2-SVP on H to F, def2-TZVP on heavier atoms (less the main groups' f functions), and diffuse functions on N, chalcogens and halogens. They were ranked by their free energy in ωB97M-V, the main method, less 8 kJ/mol for each bound water, which is our estimate of its gain from outer waters. The lowest was given outer waters, as were any close second and any likely form with one or two more bound waters, which may last only among outer ones. The lowest of those was then taken, by that method and the potential's vibrations, or by DFT's own where those were in doubt. It's used in every method. The model with no outer waters uses the form from which that cluster was begun, which needn't be its own lowest. Except under its clusters, a species is described below as it is with no outer waters.", "outer_waters": "The learned potential searched about 250 arrangements of the outer waters on that form, and B3LYP-D4 relaxed the whole of the likeliest cluster in which the solute keeps its protons and ligands. Its vibrations are from one-sided differences of DFT's forces, less the potential's estimate of their anharmonic error. A solute X has the chemical potential of X(H₂O)₁₂, less that of (H₂O)₁₂ at a twelfth of the liquid's concentration. One minimum so stands for the liquid's many arrangements. Bound waters may come off as it relaxes, which leaves more than 12 outer ones, and those further ones are subtracted at water's own chemical potential. The solute's conformation isn't searched again among the waters, so it may keep an inner hydrogen bond that they would really open. A free ligand, or an ion with only water's ligands, usually has the mean of two or three independent searches. Any CCSD(T) value with outer waters is ωB97M-V's, plus what CCSD(T) changes in the reaction without them, in which each proton is for this counted as H₃O⁺ less H₂O. There is none if a species has another form among the waters.", "free_energies": "All methods share the terms for nuclear motion: a rigid rotor with B3LYP-D4's unscaled harmonic vibrations, from differences of its forces, with Grimme's free-rotor entropy for modes under about 100 cm⁻¹. Small imaginary wavenumbers, which waters' nearly free turns often give, count as real. The terms include the spin's multiplicity and the symmetry number, which for a complex and its clusters is that of its donors on the nearest ideal polyhedron, halved if it's chiral and its ligand isn't. A linear complex has the whole molecule's, if that is larger. Other forms, conformers and orbital degeneracy aren't counted. Solutes are at 1 mol/L, and water is the pure liquid.", "energies": "Final energies are single points by PySCF, in the def2-TZVPD basis with density fitting, in SMD's continuum of water at 25 °C, with SMD18's radii for Br and I and at least 2 Å for each metal. Elements past Kr have def2's scalar-relativistic core potentials, and there is no other relativity, no spin–orbit coupling and no counterpoise correction. The second continuum is C-PCM, with 1.2 times the van der Waals radii (1.32 Å for H, and at least 2.4 Å for metals) and no surface tensions. The values in a vacuum are on the same structures. There most ions with two or more negative charges don't bind their last electrons, which only the basis holds in. Open shells are unrestricted. Several fillings of the centre's open shell were tried where its levels lie close.", "water": "With outer waters, a water molecule's chemical potential is the step from (H₂O)₁₂ to (H₂O)₁₃, by the means of about 16 searches of each. Without them, it's that of one molecule in the continuum, at 55.34 mol/L.", "properties": "Charges, spins and Wiberg's bond orders are of ωB97M-V's orbitals in SMD, in intrinsic atomic orbitals that are built on the free atoms' Hartree–Fock orbitals. The frontier levels are that calculation's too, where the lowest empty one is often a diffuse state, and the dipole is about the centre of mass.", "tests": "Of 464 species that were searched again with twice the starts, 13 came out over 14 kJ/mol lower with outer waters, which is 2.5 powers of ten in a constant, and 13 as much higher. The largest fall was 25 kJ/mol. Of 925 searches of outer waters on ions that had several, 1 ended over 25 kJ/mol above their middle one, or the lower of two. Such a stray is left out, but wouldn't be noticed in a complex with a ligand, which nearly always has only one. In 189 reactions with no outer waters, ωB97M-V/def2-QZVPPD was 2.9 kJ/mol from the main method on average (4.2% of their free energies' mean size). In 189 reactions with no outer waters, ωB97M-V by Psi4 was 0.9 kJ/mol from the main method on average (1.3% of their free energies' mean size).", "runs": "The runs below include those on rival forms, whose warnings needn't apply to the forms that are used."}, "results": [{"model": "with 12 outer waters", "equation": "[Cu(H₂O)₆]²⁺ + CN⁻ ⇌ [Cu(CN)(H₂O)₄]⁺ + 2 H₂O", "known_error": "Against 553 binding constants that were measured, or follow from measured constants, ωB97M-V's values with 12 outer waters were 2.5 powers of ten off on average (50% of their mean size), with a mean error of +1.8. The other methods' average misses were: PBE0-D3(BJ) 3.3, r²SCAN-D4 2.9, CCSD(T) 2.5 (on 131). Between like-charged cases that differ only in the ion or the ligand, the 2741 changes were off by 67% of their measured mean size, and 92% of the 1754 of a power of ten or more had the right sign. Within one oxidation state, the 2708 changes were off by 67% of their measured mean size, and 92% of the 1736 of a power of ten or more had the right sign. The check of ωB97M-V, whose marks were 2 powers of ten, 50% and 85%, was missed. For the 270 with a ligand that we class, like this one, as binding by one donor, the mean error was +0.3, with a standard deviation of 1.9. For the 137 with this case's charges, the mean error was +1.3, with a standard deviation of 2.0. For the 59 with this ion, the mean error was +2.8, with a standard deviation of 2.0. For the 3 with this ligand, the mean error was +0.3.", "scatter": "Independent searches of one solute's outer waters scatter by about 6 kJ/mol, which here is a standard deviation of about 1.3 in the value.", "log₁₀ K of binding": {"ωB97M-V": 11.0, "PBE0-D3(BJ)": 13.2, "r²SCAN-D4": 13.4}, "agreement": "The 3 methods agree in sign, and span 2.4, or 22% of ωB97M-V's value. They share the structures and the model of the water, whose errors aren't in that spread."}, {"model": "with no outer waters", "equation": "[Cu(H₂O)₆]²⁺ + CN⁻ ⇌ [Cu(CN)(H₂O)₄]⁺ + 2 H₂O", "known_error": "Against 553 binding constants that were measured, or follow from measured constants, ωB97M-V's values with no outer waters were 9.3 powers of ten off on average (185% of their mean size), with a mean error of +9.3. The other methods' average misses were: PBE0-D3(BJ) 10.0, r²SCAN-D4 10.1, LC-ωPBE-D3(BJ) 10.4, CCSD(T) 9.1 (on 188). Between like-charged cases that differ only in the ion or the ligand, the 2741 changes were off by 121% of their measured mean size, and 93% of the 1754 of a power of ten or more had the right sign. Within one oxidation state, the 2708 changes were off by 120% of their measured mean size, and 93% of the 1736 of a power of ten or more had the right sign. The check of ωB97M-V, whose marks were 2 powers of ten, 50% and 85%, was missed. For the 270 with a ligand that we class, like this one, as binding by one donor, the mean error was +6.9, with a standard deviation of 5.1. For the 137 with this case's charges, the mean error was +7.7, with a standard deviation of 4.2. For the 59 with this ion, the mean error was +9.6, with a standard deviation of 5.4. For the 3 with this ligand, the mean error was +0.2.", "log₁₀ K of binding": {"ωB97M-V": 14.5, "PBE0-D3(BJ)": 16.7, "r²SCAN-D4": 16.8, "LC-ωPBE-D3(BJ)": 18.0}, "agreement": "The 4 methods agree in sign, and span 3.5, or 24% of ωB97M-V's value. They share the structures and the model of the water, whose errors aren't in that spread.", "in_another_continuum": {"ωB97M-V in C-PCM": 14.1}}], "free_energy's_parts_kJ_per_mol": {"ωB97M-V energy in a vacuum": -806.5, "ωB97M-V SMD solvation": 747.0, "B3LYP-D4 nuclear motion, with spin and symmetry": -23.3, "total with no outer waters": -82.8, "ωB97M-V change to the model with outer waters": 20.1, "total with 12 outer waters": -62.7}, "species": [{"species": "[Cu(H₂O)₆]²⁺", "spin": "doublet", "spins_tried": ["doublet"], "ωB97M-V_⟨S²⟩": 0.751, "coordination_number": 6, "shape": "octahedral", "bonds_to_the_centre": [{"donor": "H₂O", "B3LYP-D4_lengths_Å": [2.022, 2.025, 2.027, 2.028, 2.302, 2.309], "ωB97M-V_bond_orders": [0.18, 0.18, 0.18, 0.18, 0.07, 0.07]}], "ωB97M-V_charges_e": {"Cu": 1.49, "H₂O, on average": 0.09}, "ωB97M-V_spin_on_the_centre": 0.81, "most_positive_proton": {"on": "O", "ωB97M-V_charge_e": 0.442, "B3LYP-D4_bond_length_Å": 0.973}, "ωB97M-V_levels_eV": {"highest filled": -11.1, "lowest empty": -1.126}, "ωB97M-V_dipole_D": 3.8, "ωB97M-V_SMD_solvation_energy_kJ_per_mol": -919.8, "B3LYP-D4_zero_point_energy_kJ_per_mol": 385.2, "B3LYP-D4_symmetric_stretch_of_the_bonds_to_the_centre_cm⁻¹": 373, "symmetry_number": 24, "searched": {"relaxations by the learned potential": 264, "constitutions ranked by DFT": 8, "forms that DFT began to relax": 6}, "other_forms": [{"form": "[Cu(H₂O)₅]²⁺", "spin": "doublet", "shape": "square pyramidal", "donors": {"H₂O": 5}, "free_energy_above_it_with_no_outer_waters_kJ_per_mol": {"ωB97M-V": 5.5, "PBE0-D3(BJ)": 2.9, "r²SCAN-D4": 5.8, "LC-ωPBE-D3(BJ)": -0.2}}, {"form": "[Cu(H₂O)₄]²⁺", "spin": "doublet", "shape": "square planar", "donors": {"H₂O": 4}, "free_energy_above_it_with_no_outer_waters_kJ_per_mol": {"ωB97M-V": 33.1, "PBE0-D3(BJ)": 29.0, "r²SCAN-D4": 35.6, "LC-ωPBE-D3(BJ)": 23.6}}], "its_clusters_with_outer_waters": [{"hydrogen_bonds_given_to_the_outer_waters": 12, "hydrogen_bonds_taken_from_them": 5, "ωB97M-V_charge_on_them_e": 0.58, "B3LYP-D4_bonds_to_the_centre_Å": {"H₂O": [2.018, 2.023, 2.03, 2.035, 2.403, 2.435]}, "ωB97M-V_chemical_potential_less_that_with_no_outer_waters_kJ_per_mol": -25.5}, {"hydrogen_bonds_given_to_the_outer_waters": 12, "hydrogen_bonds_taken_from_them": 4, "ωB97M-V_charge_on_them_e": 0.6, "B3LYP-D4_bonds_to_the_centre_Å": {"H₂O": [1.963, 1.994, 2.066, 2.082, 2.33, 2.508]}, "ωB97M-V_chemical_potential_less_that_with_no_outer_waters_kJ_per_mol": -27.8}, {"hydrogen_bonds_given_to_the_outer_waters": 12, "hydrogen_bonds_taken_from_them": 4, "ωB97M-V_charge_on_them_e": 0.62, "B3LYP-D4_bonds_to_the_centre_Å": {"H₂O": [2.004, 2.019, 2.022, 2.033, 2.425, 2.428]}, "ωB97M-V_chemical_potential_less_that_with_no_outer_waters_kJ_per_mol": -25.9}]}, {"species": "CN⁻", "spin": "singlet", "ωB97M-V_most_negative_donor's_charge_e": -0.61, "ωB97M-V_levels_eV": {"highest filled": -9.935, "lowest empty": 2.224}, "ωB97M-V_dipole_D": 0.54, "ωB97M-V_SMD_solvation_energy_kJ_per_mol": -266.2, "B3LYP-D4_zero_point_energy_kJ_per_mol": 12.9, "symmetry_number": 1, "searched": {"relaxations by the learned potential": 88, "constitutions ranked by DFT": 1, "forms that DFT began to relax": 4}, "its_clusters_with_outer_waters": [{"hydrogen_bonds_given_to_the_outer_waters": 0, "hydrogen_bonds_taken_from_them": 3, "ωB97M-V_charge_on_them_e": -0.23, "ωB97M-V_chemical_potential_less_that_with_no_outer_waters_kJ_per_mol": -8.0}, {"hydrogen_bonds_given_to_the_outer_waters": 0, "hydrogen_bonds_taken_from_them": 3, "ωB97M-V_charge_on_them_e": -0.22, "ωB97M-V_chemical_potential_less_that_with_no_outer_waters_kJ_per_mol": -2.8}, {"hydrogen_bonds_given_to_the_outer_waters": 0, "hydrogen_bonds_taken_from_them": 5, "ωB97M-V_charge_on_them_e": -0.25, "ωB97M-V_chemical_potential_less_that_with_no_outer_waters_kJ_per_mol": -12.7}]}, {"species": "[Cu(CN)(H₂O)₄]⁺", "spin": "doublet", "spins_tried": ["doublet"], "ωB97M-V_⟨S²⟩": 0.752, "coordination_number": 5, "shape": "square pyramidal", "opposite_each_other": ["C of CN and H₂O", "H₂O and H₂O"], "bonds_to_the_centre": [{"donor": "C of CN", "B3LYP-D4_lengths_Å": [1.961], "ωB97M-V_bond_orders": [0.45]}, {"donor": "H₂O", "B3LYP-D4_lengths_Å": [2.037, 2.047, 2.049, 2.263], "ωB97M-V_bond_orders": [0.14, 0.17, 0.16, 0.06]}], "ωB97M-V_charges_e": {"Cu": 1.38, "CN": -0.73, "H₂O, on average": 0.09}, "ωB97M-V_spin_on_the_centre": 0.74, "most_positive_proton": {"on": "O", "ωB97M-V_charge_e": 0.442, "B3LYP-D4_bond_length_Å": 0.973}, "ωB97M-V_levels_eV": {"highest filled": -10.994, "lowest empty": -1.153}, "ωB97M-V_dipole_D": 12.97, "ωB97M-V_SMD_solvation_energy_kJ_per_mol": -377.4, "B3LYP-D4_zero_point_energy_kJ_per_mol": 278.9, "symmetry_number": 1, "searched": {"relaxations by the learned potential": 132, "constitutions ranked by DFT": 19, "forms that DFT began to relax": 6}, "other_forms": [{"form": "[Cu(CN)(H₂O)₅]⁺", "spin": "doublet", "shape": "octahedral", "donors": {"C of CN": 1, "H₂O": 5}, "free_energy_above_it_with_no_outer_waters_kJ_per_mol": {"ωB97M-V": 1.7, "PBE0-D3(BJ)": 4.7, "r²SCAN-D4": 0.2, "LC-ωPBE-D3(BJ)": 7.4}}, {"form": "[Cu(CN)(H₂O)₃]⁺", "spin": "doublet", "shape": "square planar", "donors": {"C of CN": 1, "H₂O": 3}, "free_energy_above_it_with_no_outer_waters_kJ_per_mol": {"ωB97M-V": 16.1, "PBE0-D3(BJ)": 13.9, "r²SCAN-D4": 17.5, "LC-ωPBE-D3(BJ)": 12.2}}], "B3LYP-D4_harmonic_wavenumbers_cm⁻¹": "7 43 75 92 99 108 125 129 177 197 201 225 261 300 355 361 362 367 405 446 487 498 521 644 652 687 1572 1579 1580 1586 2265 3730 3733 3736 3760 3805 3806 3810 3834", "B3LYP-D4_atoms_Å": "Cu 0.000 0.000 0.000; C 0.353 1.024 -1.635; N 0.549 1.628 -2.613; O -0.016 -1.006 1.771; O -2.244 -0.289 -0.039; O 0.478 -1.780 -0.891; O -0.011 1.683 1.168; H 0.678 -1.681 1.860; H -0.856 -1.475 1.916; H -2.545 -0.701 -0.865; H -2.723 0.555 0.002; H 0.420 -1.773 -1.861; H -0.084 -2.518 -0.597; H -0.566 1.581 1.962; H -0.327 2.489 0.726", "its_clusters_with_outer_waters": [{"hydrogen_bonds_given_to_the_outer_waters": 8, "hydrogen_bonds_taken_from_them": 3, "ωB97M-V_charge_on_them_e": 0.47, "B3LYP-D4_bonds_to_the_centre_Å": {"C of CN": [1.982], "H₂O": [2.015, 2.028, 2.036, 2.323]}, "ωB97M-V_chemical_potential_less_that_with_no_outer_waters_kJ_per_mol": -32.2}], "the_first_cluster's_B3LYP-D4_atoms_Å": "Cu 0.000 0.000 0.000; C -0.225 1.049 -1.666; N -0.397 1.589 -2.687; O 0.656 -0.889 1.701; O -1.984 -1.205 -0.092; O 1.093 -1.402 -0.992; O -0.685 1.502 1.156; H 0.910 -1.823 1.497; H -0.020 -0.995 2.422; H -2.032 -1.590 -1.001; H -2.714 -0.545 -0.074; H 0.844 -1.564 -1.939; H 1.042 -2.273 -0.524; H -1.300 1.187 1.880; H -1.240 2.152 0.647; O -2.142 -2.119 -2.661; H -1.235 -2.149 -3.057; H -2.570 -2.958 -2.889; O 0.859 -3.431 0.750; H 1.430 -4.191 1.014; H -0.065 -3.640 1.014; O -1.796 -3.357 1.535; H -1.995 -2.595 0.930; H -2.529 -3.982 1.438; O -3.873 0.790 -0.527; H -3.769 0.654 -1.506; H -4.823 0.725 -0.347; O 0.389 0.329 -5.123; H 0.074 0.918 -4.403; H -0.329 0.323 -5.775; O -3.250 0.374 -3.143; H -2.906 -0.546 -3.060; H -2.443 0.918 -3.174; O 2.538 -5.484 1.458; H 2.533 -5.670 2.411; H 2.321 -6.334 1.044; O -1.200 -1.586 3.543; H -1.496 -2.350 2.998; H -0.890 -1.940 4.411; O -2.422 0.753 3.045; H -3.273 0.585 2.613; H -2.080 -0.140 3.304; O -2.467 3.103 -0.075; H -3.063 2.340 -0.275; H -2.181 3.431 -0.942; O -0.302 -2.454 5.991; H -0.925 -3.032 6.458; H 0.516 -2.973 5.937; O 0.401 -1.901 -3.567; H 0.435 -1.136 -4.200; H 0.876 -2.631 -3.994"}], "run_times": ["a search by a learned potential (OrbMol-v2, with a cheap continuum), with single points by B3LYP-D4 in C-PCM water in PySCF, 3 runs (2 to 19 atoms): 18 to 197 s each on 8 vCPUs (AMD EPYC).", "relaxation of the likeliest forms by B3LYP-D4 in C-PCM water, in PySCF, 2 runs (18 to 19 atoms): 360 to 597 s each on 8 vCPUs (AMD EPYC).", "a search by a learned potential (OrbMol-v2, with a cheap continuum), with single points and forces by B3LYP-D4 in C-PCM water in PySCF, 2 runs (18 to 19 atoms): 230 to 344 s each on 8 vCPUs (AMD EPYC).", "relaxation of the likeliest forms by B3LYP-D4 in C-PCM water, in PySCF, 2 runs (2 to 3 atoms): 17 to 29 s each on 4 vCPUs (AMD EPYC).", "vibrations by B3LYP-D4 in C-PCM water, in PySCF, 2 runs (2 to 3 atoms): 5 to 7 s each on 4 vCPUs (AMD EPYC).", "def2-TZVPD single points in PySCF, in four functionals in SMD water, and in ωB97M-V also in C-PCM and a vacuum, 10 runs (2 to 19 atoms): 11 to 739 s each on 4 vCPUs (AMD EPYC).", "vibrations by B3LYP-D4 in C-PCM water, in PySCF, 6 runs (12 to 19 atoms): 98 to 415 s each on 16 vCPUs (AMD EPYC, Intel Xeon).", "a search of outer waters by a learned potential (OrbMol-v2, with a cheap continuum), 8 runs (38 to 55 atoms): 283 to 1,164 s each on 32 vCPUs (AMD EPYC, Intel Xeon).", "relaxation with outer waters by B3LYP-D4 in C-PCM water, in PySCF, 8 runs (38 to 55 atoms): 224 to 1,709 s each on 16 vCPUs (AMD EPYC).", "vibrations with outer waters by B3LYP-D4 in C-PCM water, in PySCF, 15 runs (38 to 55 atoms): 590 to 2,006 s each on 32 vCPUs (AMD EPYC, Intel Xeon).", "def2-TZVPD single points in PySCF, in three functionals in SMD water, 5 runs (51 to 55 atoms): 1,244 to 2,067 s each on 16 vCPUs (AMD EPYC).", "def2-TZVPD single points in PySCF, in three functionals in SMD water, 3 runs (38 atoms): 683 to 754 s each on 8 vCPUs (AMD EPYC)."]}